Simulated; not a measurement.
{"formula": "Tb4Rh7Sb6", "space_group": "Im-3m", "property": "Bader charges", "method": {"name": "r²SCAN, with Bader's analysis of the density", "program": "our DFT code", "known_error": "In our tests on ten compounds of lanthanides with 4f in the core, our DFT code's charge on the lanthanide was 0.03 to 0.08 e higher than VASP's, and no other element's differed by more."}, "notes": ["Sites are numbered by element in the order of the structure's list, and are given only where an element's atoms differ by 0.05 e or more.", "A Bader charge is not an oxidation state: in a salt it's usually smaller, and in an alloy it also counts how the atoms share the space.", "Our own script averages the atoms' charges, and gives any maximum of the density on a bond between two like atoms of a non-metal or metalloid to those atoms.", "Electrons between the atoms, as in an electride, count as an atom's unless the density has a maximum there.", "The values leave out spin–orbit coupling.", "The remaining notes are on the crystal's structure and ground state.", "Tb is calculated as trivalent, with its 4f electrons held in the core, so their moment and levels are left out. Its PAW file is pslibrary's, regenerated with an added f projector that was set by agreement with VASP.", "The ground state's values with spin–orbit coupling are our DFT code's without it, plus the changes that VASP finds in r²SCAN, since our DFT code can't add it with our PAW files that hold 4f electrons in the core."], "values": {"mean_charges_e": {"Tb": 1.63, "Rh": -0.74, "Sb": -0.22}, "charges_of_unlike_sites_e": {"Rh1": -0.59, "Rh2": -0.76}, "mean_basin_volumes_Å3": {"Tb": 16.1, "Rh": 19.4, "Sb": 22.4}}, "structure": {"cell": {"a": 8.75}, "sites": [["Tb", "8c", 0.25, 0.25, 0.25], ["Rh", "2a", 0, 0, 0], ["Rh", "12d", 0.25, 0, 0.5], ["Sb", "12e", 0.3184, 0, 0]], "relaxed_in": "r²SCAN", "starting_structure": "a calculated one from the Materials Project"}, "ground_state": {"method": "r²SCAN", "program": "our DFT code", "energy_above_hull_meV_per_atom": 0, "magnetic_order_without_4f_moments": "none"}, "run_times": {"this_property": ["Our DFT code, r²SCAN single point with Bader charges (17 atoms, 7×7×7 k-mesh): 45 s on 4 vCPUs (AMD EPYC)."]}}